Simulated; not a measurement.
{"formula": "Nd3Sb5O12", "space_group": "I-43m", "property": "dielectric response", "method": {"name": "r²SCAN perturbation theory, at 0 K", "program": "our DFT code", "known_error": "In our tests against measurements, in r²SCAN, electronic permittivities of main-group and closed-shell compounds were typically 4% too high (65 crystals), and static ones under 20 were 4% off (85, mostly measured at room temperature); in oxides with 4f in the core, three electronic ones were within 7% and four static ones under 30 were 1 to 22% off."}, "notes": ["The indices and the reflectance, at normal incidence, hold well below the gap and above the vibrations, and the polarisability is by Clausius and Mossotti's relation.", "Tensors have x along a and y in the plane of a and b, and a Born tensor is that of the atom at its site's listed position, with a row for each direction of the field. An element's sites are numbered in the structure's order.", "The listed frequencies are harmonic, at Γ and transverse, with each degenerate set given once. Stability away from Γ wasn't calculated.", "The static permittivity is for a cell that keeps its shape, so it leaves out any part from a piezoelectric strain.", "The values leave out spin–orbit coupling.", "The remaining notes are on the crystal's structure and ground state.", "Nd is calculated as trivalent, with its 4f electrons held in the core, so their moment and levels are left out. Its PAW file is pslibrary's, regenerated with an added f projector that was set by agreement with VASP.", "The gap in r²SCAN is usually too narrow, but the 4f levels that are left out, above all Pr's and Tb's, can really lie inside a wide gap, and make the real one narrower still.", "The ground state's values with spin–orbit coupling are our DFT code's without it, plus the changes that VASP finds in r²SCAN, since our DFT code can't add it with our PAW files that hold 4f electrons in the core."], "structure": {"cell": {"a": 11.048}, "sites": [["Nd", "12d", 0.25, 0.5, 0], ["Sb", "8c", 0.2465, 0.2465, 0.2465], ["Sb", "12e", 0.2803, 0, 0], ["O", "24g", 0.0977, 0.0977, 0.391], ["O", "24g", 0.1383, 0.1383, 0.6658]], "relaxed_in": "r²SCAN", "starting_structure": "a calculated one from the Materials Project"}, "values": {"static_permittivity": 19.5, "electronic_permittivity": 4.54, "ionic_permittivity": 15.0, "refractive_index": 2.13, "principal_refractive_indices": [2.13, 2.13, 2.13], "birefringence": 0.0, "reflectance_below_the_gap": 0.13, "electronic_polarisability_Å3_per_formula_unit": 43.5, "static_permittivity_tensor": [[19.5, 0, 0], [0, 19.5, 0], [0, 0, 19.5]], "electronic_permittivity_tensor": [[4.54, 0, 0], [0, 4.54, 0], [0, 0, 4.54]], "born_charges_e": [{"site": "Nd", "mean": 4.06, "tensor": [[4.83, 0, 0], [0, 3.67, 0.02], [0, -0.02, 3.67]]}, {"site": "Sb1", "mean": 3.62, "tensor": [[3.62, -0.68, -0.68], [-0.68, 3.62, -0.68], [-0.68, -0.68, 3.62]]}, {"site": "Sb2", "mean": 3.47, "tensor": [[2.26, 0, 0], [0, 4.07, -0.6], [0, -0.6, 4.07]]}, {"site": "O1", "mean": -2.51, "tensor": [[-2.61, -0.07, -0.55], [-0.07, -2.61, -0.55], [-0.41, -0.41, -2.31]]}, {"site": "O2", "mean": -2.46, "tensor": [[-2.77, -1.2, 0.05], [-1.2, -2.77, 0.05], [-0.65, -0.65, -1.85]]}], "infrared_active_frequencies_cm-1": [72, 93, 110, 135, 150, 170, 196, 241, 253, 283, 306, 367, 428, 534, 578, 622, 679], "permittivity_that_each_adds": [3.73, 0.31, 1.13, 3.61, 0.02, 0.94, 0.05, 1.43, 0.07, 0.17, 0.75, 0.26, 1.73, 0.3, 0.41, 0.0, 0.06], "other_optical_frequencies_cm-1": [56, 82, 100, 101, 111, 122, 137, 139, 140, 163, 212, 215, 233, 235, 241, 257, 287, 302, 322, 326, 367, 423, 462, 464, 506, 554, 565, 607, 640, 664, 684], "highest_polar_longitudinal_frequency_cm-1": 694}, "ground_state": {"method": "r²SCAN", "program": "our DFT code", "energy_above_hull_meV_per_atom": 0, "magnetic_order_without_4f_moments": "none"}, "notes_on_the_results": {"notes": ["Of the 15.0 that the ions add to the mean permittivity, 3.73 comes from the vibration at 72 cm⁻¹ (kinetic energy 62% Sb and 30% Nd), 3.61 from that at 135 cm⁻¹ (38% O, 37% Sb and 25% Nd) and 1.73 from that at 428 cm⁻¹ (93% O). The polar vibrations' mean frequency, weighted by what each adds and taken over inverse squares, is 115 cm⁻¹.", "The lowest optical vibration's kinetic energy is 62% Sb and 35% Nd, and the highest one's 93% O."]}, "run_times": {"this_property": ["Our DFT code, r²SCAN DFPT Γ-point phonons, permittivity and Born charges with their ground state (40 atoms, 3×3×3 k-mesh, 4×4×4 k-mesh for the field's response in a reduced basis): 19 min on 16 vCPUs (AMD EPYC)."]}}